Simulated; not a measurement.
{"formula": "Li4VF7", "space_group": "F-43m", "property": "relaxed structure and formation energy", "method": {"name": "r²SCAN+U (U = 1 eV on V)", "program": "dft", "known_error": "On oxides and halides with a U in our tests, it missed measured formation enthalpies by 0.03 eV per atom and volumes by 1% on average. Its competing phases and elements may have used any of our builds. Put on one zero, their energies agreed within 0.13 meV per atom in nine of ten, but about one magnetic run in fifty ended in another state."}, "notes": ["A learned potential took the relaxation's first steps, and DFT finished it. No distortion of lower symmetry was looked for, except any that an order of spins or orbitals brings, so the crystal may be unstable against one.", "The hull is built from a list of measured and predicted phases of these elements, in the same method. Most of those were relaxed by a learned potential and then loosely by DFT, which in a few left the potential's cell as it was.", "The energies of the metals with a U, and of O₂, F₂ and Cl₂, each have a shift that is fitted to measured formation enthalpies.", "In our tests on fluorides of Cr and Co, the method favoured the metal's higher valence by about 0.2 eV per metal atom, which bears on the energy above the hull.", "A label such as F1 counts that element's sites, in the structure's order.", "The formation energy is relative to bcc Li, V's fitted energy and F₂'s fitted energy.", "Our list of phases has no other structure of this formula, so none was compared.", "The relaxed crystal is itself among the listed phases, one from the Materials Project.", "In our tests on five chlorides and bromides, the gap in r²SCAN with a U was up to 1.5 eV too narrow. We have tested no fluoride, whose gap may be several eV too narrow.", "r²SCAN+U can choose the wrong magnetic order, or give one to a crystal that really has none."], "caution": "Some of these results are doubtful; see the notes after them.", "structure": {"cell": {"a": 8.28}, "sites": [["Li", "16e", 0.374, 0.374, 0.374], ["V", "4a", 0, 0, 0], ["F", "4c", 0.25, 0.25, 0.25], ["F", "24f", 0.237, 0, 0]], "relaxed_in": "r²SCAN+U (U = 1 eV on V)", "before_relaxation": {"source": "a calculated one from the Materials Project", "space_group": "F-43m", "cell": {"a": 8.257}, "sites": [["Li", "16e", 0.3742, 0.3742, 0.3742], ["V", "4a", 0, 0, 0], ["F", "4c", 0.25, 0.25, 0.25], ["F", "24f", 0.2379, 0, 0]]}}, "values": {"formation_energy_eV_per_atom": -3.168, "energy_above_hull_meV_per_atom": 32, "band_gap_eV": 1.88, "gap_is_direct": false, "least_direct_gap_eV": 1.94, "density_g_per_cm3": 2.48, "volume_Å3_per_atom": 11.83, "magnetic_order": "ferromagnetic", "kind_of_order_is_decided_in_this_method": false, "net_moment_μB_per_formula_unit": 2.0, "dimensions_of_bonding": 3, "is_polar": false, "nearest_neighbours_Å": {"Li–F": 1.78, "V–F": 1.96}, "neighbours": {"Li": "4 F (1 at 1.78 and 3 at 1.86 Å) [LiF₄ tetrahedron]", "V": "6 F at 1.96 Å [VF₆ octahedron]", "F1": "4 Li at 1.78 Å", "F2": "2 Li at 1.86 Å and 1 V at 1.96 Å"}, "shortest_distances_of_other_pairs_Å": {"Li–Li": 2.9, "Li–V": 3.43}, "lowest_mixture_of_other_formulas": [{"formula": "Li3VF6", "space_group": "C2/c", "share_of_atoms": 0.833, "formation_energy_eV_per_atom": -3.204, "structure_is_from": "the Materials Project"}, {"formula": "LiF", "space_group": "Fm-3m", "share_of_atoms": 0.167, "formation_energy_eV_per_atom": -3.182, "structure_is_from": "the Materials Project"}], "energy_above_that_mixture_meV_per_atom": 32}, "notes_on_the_results": {"notes": ["The lowest orders that were compared lie within 1 meV per magnetic atom of each other, so in this method the crystal would order only below about 10 K, if at all, unless other pairs of spins couple more strongly.", "Through its 4 F, Li shares corners with 6 Li (Li–F–Li 105 to 109°) and 3 V. Through its 6 F, V shares corners with 12 Li.", "The magnetic order is undecided, since the lowest states are too close to rank with confidence.", "The gap depends on the order: in r²SCAN+U and on the same k-points, another state, with opposed spins and no net moment, has a gap that is 0.05 eV wider.", "Occupations of the d shells' natural orbitals, out of 1 for each spin, with U = 1 eV on V: V, majority 0.99 × 2, 0.19 × 2, 0.10 and minority 0.17 × 2, 0.08, 0.07 × 2.", "The electrons with a U may settle in several states, and this is the lowest that a search found in this cell. The orbitals with a U have less symmetry than the starting structure, and the atoms were free to follow.", "The band gap is indirect, from X to Γ. Both edges of the gap belong to the majority spin. The least direct gap within one spin lies at X."]}, "run_times": {"relaxation_and_ground_state": ["r²SCAN+U single point, 2 runs (12 atoms): 14 s (4×4×4 k-mesh, spin-polarised) and 17 s (50 k-points, light settings) on 4 vCPUs (Intel Xeon).", "r²SCAN+U search for the lowest filling of the orbitals, 2 runs (12 atoms, 16 k-points, spin-polarised, light settings): 6 to 24 s each on 4 vCPUs (Intel Xeon).", "r²SCAN+U single point, 9 runs (spin-polarised): from 8 s (12 atoms, 50 k-points, light settings) to 33 s (24 atoms, 32 k-points, light settings) on 4 vCPUs (Intel Xeon), summing to 2.2 min.", "r²SCAN+U relaxation, 2 runs (12 atoms, 4×4×4 k-mesh, spin-polarised): 27 s (6 steps) and 34 s (5 steps) on 4 vCPUs (Intel Xeon).", "r²SCAN+U relaxation, 3 runs (spin-polarised, 2 steps): from 8 s (12 atoms, 7×7×7 k-mesh) to 15 s (24 atoms, 200 k-points) on 16 vCPUs (AMD EPYC), summing to 31 s.", "r²SCAN+U single point with band energies, 2 runs (12 atoms, 400 k-points, spin-polarised): 7 s (bands at 60 k-points) and 9 s (bands at 27 k-points) on 16 vCPUs (AMD EPYC).", "Together these used 29 vCPU-minutes."]}}